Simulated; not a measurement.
{"formula": "Ce3WN6", "space_group": "Cmc2_1", "property": "effective masses", "method": {"name": "r²SCAN without spin–orbit coupling or phonons, as the bare bands' conductivity masses, averaged over each edge's carriers at 300 K", "program": "The DFT code and BoltzTraP2 26.3.1"}, "notes": ["A carrier's mass is the harmonic mean over directions.", "The distance to the next band is the least at one k-point, among the states within 0.1 eV of the edge.", "A density-of-states mass gives the effective density of states at 300 K, and can lie under the conductivity mass where a band isn't parabolic.", "Spin–orbit coupling on its heavy atoms can change the masses markedly.", "Values are capped at 50 mₑ. A heavier mass is only rough, and the interpolation's noise can make it far too light.", "Coordinates of k are in the reciprocal axes of the conventional cell.", "The remaining notes are on the crystal's structure and ground state.", "The gap in r²SCAN is typically 20 to 30% too narrow, by our tests."], "caution": "Some of these results are doubtful; see the notes after them.", "values": {"electron_mass_mₑ": "over 50", "electron_masses_by_direction_mₑ": {"along c": 50, "along a": "over 50", "along b": "over 50"}, "electron_density_of_states_mass_mₑ": 25, "effective_density_of_conduction_states_at_300_K_per_cm3": 3.1e+21, "conduction_bottom_at": "near k = (0, 0.39, 0)", "distance_to_the_next_conduction_band_eV": 0.0, "hole_mass_mₑ": 2.9, "hole_masses_by_direction_mₑ": {"along c": 1.4, "along b": 4.3, "along a": 9.8}, "hole_density_of_states_mass_mₑ": 4.7, "effective_density_of_valence_states_at_300_K_per_cm3": 2.6e+20, "valence_top_at": "near k = (0.6, 0, 0)", "distance_to_the_next_valence_band_eV": 0.05}, "structure": {"cell": {"a": 9.188, "b": 11.678, "c": 5.597}, "sites": [["Ce", "4a", 0, 0.1023, 0], ["Ce", "8b", 0.1989, 0.3967, 0.0263], ["W", "4a", 0, 0.3038, 0.5681], ["N", "4a", 0, 0.2897, 0.2293], ["N", "4a", 0, 0.45, 0.6928], ["N", "8b", 0.1539, 0.2378, 0.7299], ["N", "8b", 0.1597, 0.0099, 0.2713]], "relaxed_in": "r²SCAN", "starting_structure": "a calculated one from the Alexandria database"}, "ground_state": {"method": "r²SCAN", "program": "dft", "energy_above_hull_meV_per_atom": 0, "magnetic_order": "none"}, "notes_on_the_results": {"notes": ["Electrons, whose edge lies at a point near k = (0, 0.39, 0): 49.8 mₑ along c, 51 along a and 55 along b, with a harmonic mean of 52. Their density-of-states mass, with all bands and valleys, is 25.0 mₑ. At the edge's own wavevector, the next band lies 0.07 eV higher. Among the states within 0.1 eV of the edge, that vertical distance falls to zero.", "The conduction band may be cerium's 4f, which r²SCAN misplaces."], "on_the_method": {"known_error": "We have no test on bands as narrow as its electrons', whose masses depend strongly on the functional, and whose real carriers often hop as small polarons."}}, "run_times": {"this_property": ["r²SCAN single point with band energies, 5 runs (20 atoms, 36 k-points): from 14 s (bands at 42 k-points) to 92 s (bands at 320 k-points) on 16 vCPUs (Intel Xeon), summing to 5.2 min.", "BoltzTraP2, band interpolation and Boltzmann transport (20 atoms, 33 bands, 435 irreducible k-points): 13 s on 4 vCPUs (Intel Xeon).", "Together these used 83 vCPU-minutes."]}}